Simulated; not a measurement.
{"material": "amorphous B₃₉N₂₇H₂₃Si₁₁ at 2.801 g/cm³", "family": "covalent amorphous films", "design": {"base": "B", "second": "H", "second_percent": 23, "third": "Si", "third_percent": 11, "fourth": "N", "fourth_percent": 27, "packing": 105}, "nominal_atomic_percent": {"B": 39.0, "H": 23.0, "N": 27.0, "Si": 11.0}, "method": "Learned potentials (NEPs) cooled 6 melts of about 120 atoms (starting temperature 3600 to 4000 K) at 8.3 to 130 K/ps, at the design's density. Of several coolings of each, the amorphous one of lowest energy was annealed by the learned potential PET-MAD. The amorphous ones were 6 from NEP89. r²SCAN+rVV10 then relaxed each glass's atoms at 0 K. Springs hindered gas molecules from forming while it was hot, and where there is Si they also hinder any O from bonding to C or H. The density is an input. So fast a quench leaves far more dangling bonds than a real film has, and the composition may really crystallise or unmix. VASP then calculated the cells in r²SCAN+rVV10 at one k-point, without spin. A learned potential proposes how the ions follow a strain or a field, and directions in which it slides are pinned. That can leave one cell's modulus a fifth too high. The moduli are Voigt's averages, an upper bound. Neighbours are counted within 0.4 Å of the sum of their covalent radii but not across four-membered rings, and their means are over the atoms other than hydrogen. The mean bond length averages each kind of bond's median, and leaves out bonds to hydrogen. The formation energy is from the elements' crystals and molecules, with no correction. The electrons' responses are plain r²SCAN's. The spectrum is of independent electrons on a finer mesh, with the empty bands raised by HSE06's shift. The index is at 633 nm, from ε∞ in a finite field, with that spectrum's dispersion.", "check_against_measurements": {"summary": "Against measurements on deposited films, at their measured densities, this method's mean error, and its root-mean-square error in a change, were: Young's modulus 15% high and 31% (9 cases, and 4 with no value); index 31% high and 76% (10 cases, and 7 with no value); dielectric constant κ 4% low and 23% (13 cases, and 1 with no value). Over amorphous materials of all sorts, they were 1% high and 2% for 50 bond lengths, and 1% high and 13% for 53 coordination numbers. The index did no better than predicting no change. No formation energy or thermal conductivity was compared.", "properties": {"Young's modulus": {"bar": "missed, with an error in a change of 31%, against a bar of 22% and 143% for predicting no change", "least_change_taken_as_resolved": "37%"}, "dielectric constant κ": {"bar": "missed, with an error in a change of 23%, against a bar of 15% and 40% for predicting no change", "least_change_taken_as_resolved": "27%"}, "mean bond length": {"bar": "missed, with an error in a change of 2.7% among films, against a bar of 2% and 22% for predicting no change", "least_change_taken_as_resolved": "4%"}, "mean coordination number": {"bar": "missed, with an error in a change of 13% (15% among films), against a bar of 10% and 69% for predicting no change", "least_change_taken_as_resolved": "17%"}}, "failed": {"refractive index": "an error in a change of 76%, against a bar of 3.5% and 18% for predicting no change"}}, "density_g_per_cm3": {"mean": 2.801, "standard_error": 0.0, "cells": 6}, "youngs_modulus_gpa": {"mean": 348.281, "standard_error": 9.319, "cells": 6}, "refractive_index": {"mean": 2.749, "standard_error": 0.077, "cells": 3}, "static_dielectric_constant": {"mean": 10.195, "standard_error": 0.4, "cells": 3}, "mean_coordination": {"mean": 4.29, "standard_error": 0.038, "cells": 6}, "mean_bond_length_angstrom": {"mean": 1.693, "standard_error": 0.005, "cells": 6}, "formation_energy_ev_per_atom": {"mean": -0.349, "standard_error": 0.017, "cells": 6}, "pressure_gpa": {"mean": 16.119, "standard_error": 1.245, "cells": 6}, "neighbours": {"B": {"B": {"number": 2.128, "median_distance_angstrom": 1.751}, "H": {"number": 0.505, "median_distance_angstrom": 1.248}, "N": {"number": 1.665, "median_distance_angstrom": 1.531}, "Si": {"number": 0.384, "median_distance_angstrom": 2.013}}, "H": {"B": {"number": 0.855, "median_distance_angstrom": 1.248}, "N": {"number": 0.259, "median_distance_angstrom": 1.027}, "Si": {"number": 0.169, "median_distance_angstrom": 1.513}}, "N": {"B": {"number": 2.4, "median_distance_angstrom": 1.531}, "H": {"number": 0.221, "median_distance_angstrom": 1.027}, "Si": {"number": 0.985, "median_distance_angstrom": 1.76}}, "Si": {"B": {"number": 1.367, "median_distance_angstrom": 2.013}, "H": {"number": 0.354, "median_distance_angstrom": 1.513}, "N": {"number": 2.43, "median_distance_angstrom": 1.76}, "Si": {"number": 0.43, "median_distance_angstrom": 2.338}}}, "notes_on_the_results": {"remarks": ["Cell 1 gave no response to a field. Its ε∞ was very uneven or far too large, as a level in the gap can make it, and is left out.", "HSE06's highest filled and lowest empty levels at Γ, which may be a defect's, lie 1.81, 1.94, 1.81, 1.82 eV apart in the cells. It puts the six levels on each side of the gap 0.67 eV further apart, on average, than r²SCAN does.", "The cells' own indices are 2.885, 2.619, 2.737.", "These cells' mean spectrum absorbs at the index's wavelength (α is about 30,000 cm⁻¹), so that figure is the real part."]}, "run_times": ["melt and quenches on learned NEPs in LAMMPS, and an anneal on PET-MAD-S 1.6, 6 runs (117 to 121 atoms): 8,454 to 11,033 s each on 4 vCPUs (AMD EPYC).", "r²SCAN+rVV10 relaxation in VASP, 6 runs (117 to 121 atoms): 409 to 800 s each on 16 vCPUs (AMD EPYC).", "r²SCAN response to a field in VASP, 4 runs (117 to 121 atoms): 356 to 516 s each on 16 vCPUs (AMD EPYC, Intel Xeon).", "r²SCAN+rVV10 force constants in VASP, 4 runs (117 to 121 atoms): 574 to 893 s each on 16 vCPUs (AMD EPYC, Intel Xeon).", "r²SCAN+rVV10 elastic constants in VASP, 6 runs (117 to 121 atoms): 641 to 1,327 s each on 16 vCPUs (AMD EPYC, Intel Xeon).", "HSE06 levels in VASP, 4 runs (117 to 121 atoms): 57 to 76 s each on 16 vCPUs (AMD EPYC, Intel Xeon).", "r²SCAN optical spectrum in VASP, 4 runs (117 to 121 atoms): 239 to 304 s each on 16 vCPUs (AMD EPYC)."]}